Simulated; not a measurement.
{"formula": "Ba3ZnNb2O9", "space_group": "P-3m1", "property": "orbital make-up of the electronic states", "method": {"name": "r²SCAN, with Löwdin's projections of the states", "program": "our DFT code", "known_error": "In our tests on 61 crystals, our DFT code and VASP agreed within 0.05 eV on a centre and 1 point on a share nine times in ten, but another choice of orbitals often changes a share by 10 to 60% of itself, and typically moves a centre by 0.1 eV, or by 0.3 for an early metal's d and 0.7 for a metal's p."}, "notes": ["Our DFT code projects the states on free atoms' orbitals, made orthogonal by Löwdin's method, and our own script averages over energy, so counts and shares are approximate.", "A shell's centre is the mean energy of the middle 80% of its filled states, over all its element's atoms, and its marks are the means around their 10% and 90% points. Its count includes its share of the bonds, so a formally empty shell has one too.", "What a shell has below the lowest energy that is counted, as in the 2s bands of N, O and F, is left out, so its count can be short.", "In our tests against measurement (in arXiv:1505.05245 and arXiv:2007.11150), r²SCAN put the d states of Zn and Cd 1.6 to 3.2 eV too high.", "Energies are from the valence-band top, and states are counted down to −12 eV, or −17 for Ba 5p and Zn 3d. A shell may have gaps between its marks, so its centre is a mean and needn't be a level. Weight in a distant band can pull a mark far out, and the centre too.", "The shares of the highest filled and the lowest empty state are means over any states that are degenerate with them. Those within 0.3 eV can differ, since a flatter band nearby can outweigh that state.", "The rest of the states lies in shells that aren't named, such as most elements' outer s, or in no orbital, as between the atoms. Most metals' empty p shells aren't projected on, so their neighbours' counts and shares take in part of that weight.", "The empty d shell of Ba is projected on for the shares, and not for the counts.", "The d shell of Ba is wide enough to take in part of the neighbours' states, so its weight in the filled states can be too high.", "These states are calculated without spin–orbit coupling, which would split Ba 5p.", "The remaining notes are on the crystal's structure and ground state.", "In a wide-gap oxide of Ti, V, Nb, Ta, Mo or W, the gap in r²SCAN is typically 0 to 15% below the measured edge of absorption, by our tests."], "structure": {"cell": {"a": 5.789, "c": 7.11}, "sites": [["Ba", "1a", 0, 0, 0], ["Ba", "2d", "1/3", "2/3", 0.3353], ["Zn", "1b", 0, 0, 0.5], ["Nb", "2d", "1/3", "2/3", 0.8227], ["O", "3e", 0.5, 0, 0], ["O", "6i", 0.1722, 0.8278, 0.6757]], "relaxed_in": "r²SCAN", "starting_structure": "a calculated one from the Materials Project"}, "values": {"filled_shells": {"Ba 5p": {"electrons_per_atom": 5.9, "centre_eV": -10.31, "lower_mark_eV": -10.6, "upper_mark_eV": -8.9}, "Zn 3d": {"electrons_per_atom": 10.0, "centre_eV": -4.11, "lower_mark_eV": -4.9, "upper_mark_eV": -1.9}, "Nb 4d": {"electrons_per_atom": 2.6, "centre_eV": -3.26, "lower_mark_eV": -5.2, "upper_mark_eV": -2.0}, "O 2p": {"electrons_per_atom": 5.1, "centre_eV": -1.85, "lower_mark_eV": -4.2, "upper_mark_eV": -0.4}}, "shares_within_0.3_eV_of_the_valence_band_top_percent": {"O 2p": 92, "Zn 3d": 4, "Ba 5d": 1, "the rest": 2}, "shares_within_0.3_eV_of_the_conduction_band_bottom_percent": {"Nb 4d": 71, "O 2p": 18, "Ba 5d": 7, "the rest": 4}, "shares_of_the_highest_filled_state_percent": {"O 2p": 95, "Zn 3d": 3, "the rest": 2}, "shares_of_the_lowest_empty_state_percent": {"Nb 4d": 69, "O 2p": 17, "Ba 5d": 6, "the rest": 7}}, "ground_state": {"method": "r²SCAN", "program": "our DFT code", "energy_above_hull_meV_per_atom": 0, "magnetic_order": "none"}, "notes_on_the_results": {"notes": ["The highest energy at which Ba 5p holds most of the states is −9.99 eV, and the next band begins 4.80 eV above that."]}, "run_times": {"this_property": ["Our DFT code, r²SCAN single point with density of states, 2 runs (15 atoms, 100 k-points, 968-point k-mesh for the density of states): 11 to 22 s each on 16 vCPUs.", "Of these, the runs added for the analysis of the shells used 5.9 vCPU-minutes.", "Of these, the runs added for the analysis of the band edges used 2.9 vCPU-minutes."]}}